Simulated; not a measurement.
{"formula": "TaCrMnGa", "space_group": "F-43m", "property": "optical response and colour of a metal", "method": {"name": "r²SCAN", "program": "dft", "known_error": "In our tests on 21 metals, its reflectance near 633 nm missed the measured one by 4 percentage points in the median, but by 19 to 28 in copper, TiN and AuAl₂, and in an earlier test by 38 in VN."}, "notes": ["The spectrum is that of independent particles, without local fields or spin–orbit coupling. The free electrons' damping isn't calculated, but taken as 0.1 eV. The transitions between bands are smeared by 0.1 eV, and their lifetimes, which would smooth peaks and dips, are left out.", "A reflectance is a flat surface's at normal incidence, and the colour is that of its mirror reflection in daylight. They and ε are means over polarisations. The film is free-standing and has that mean ε, and the sunlight is AM1.5G. The sphere is far smaller than the wavelength, and a value for a range is a mean over photon energy.", "These are the figures of the magnetic order that is given, and can change much with that order. The plasma energy and colour can be far off if the moments are false.", "The remaining notes are on the crystal's structure and ground state.", "r²SCAN puts the magnetic metals Cr, Fe and Co too low in energy beside many of their compounds, so one that has been made can seem unstable, most of all where that element is among its competing phases.", "r²SCAN can give a metal moments that are too large, or that the real one lacks, and can choose the wrong order."], "caution": "Some of these results are doubtful; see the notes after them.", "structure": {"cell": {"a": 6.032}, "sites": [["Ta", "4a", 0, 0, 0], ["Cr", "4c", 0.25, 0.25, 0.25], ["Mn", "4d", 0.75, 0.75, 0.75], ["Ga", "4b", 0.5, 0.5, 0.5]], "relaxed_in": "r²SCAN", "starting_structure": "a calculated one from the Open Quantum Materials Database"}, "values": {"unscreened_plasma_energy_of_free_electrons_eV": null, "lowest_plasmon_eV": null, "interband_onset_eV": null, "reflectance_percent": {"450 nm": 56, "550 nm": 55, "633 nm": 51, "650 nm": 51}, "permittivity_at_633_nm": {"ε1": 22, "ε2": 22}, "interband_ε2": {"0.5 eV": 35, "0.75 eV": 26, "1 eV": 23, "1.25 eV": 24, "1.5 eV": 21, "2 eV": 23, "3 eV": 26, "5 eV": 10}, "colour_CIELAB": {"L*": 79, "a*": -1, "b*": -2, "C*": 2}, "sunlight_absorbed_by_an_opaque_piece_percent": 47, "daylight_through_a_10_nm_film_percent": 14, "absorption_of_a_small_sphere_in_water_um2_per_um3": {"400 to 700 nm": 7.2, "700 to 1350 nm": 2.8}, "mean_interband_ε2_from_800_to_2500_nm": 25}, "ground_state": {"method": "r²SCAN", "program": "dft", "energy_above_hull_meV_per_atom": 97, "magnetic_order": "ferromagnetic"}, "notes_on_the_results": {"notes": ["In this method it is a semimetal, whose few free carriers depend on how the Fermi level is smeared. Their plasma energy comes out about 0.5 eV, which is too rough to count as a value, and the plasmon gets none either.", "Up to 8 eV, the mean ε₂ of the transitions between bands has local peaks of 36 at 0.5 eV, 30 at 2.6 eV and 23 at 4.0 eV. It is already over 1 at 0.3 eV, the lowest energy that is looked at, so no onset is given.", "The absorption of a small sphere of it in water has no strong, clear peak between 0.5 and 5 eV, but rises to 51 μm² per μm³ by 5 eV. The sphere's plasmon needs ε₁ near −3.5 and a small ε₂."]}, "run_times": {"this_property": ["r²SCAN single point with independent-particle optics (4 atoms, 9×9×9 k-mesh, 62 bands, k·p interpolation between the k-points, spin-polarised): 49 s on 4 vCPUs (Intel Xeon)."]}}